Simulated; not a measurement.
{"formula": "Th3AmO8", "space_group": "R-3m", "property": "altermagnetism and spin splitting", "method": {"name": "r²SCAN", "program": "dft", "known_error": "Its classing of a given order agreed with a second analysis for all 137 antiferromagnets in our tests, so it is as sure as the calculated order and structure."}, "notes": ["These values belong to the calculated collinear order, which may well not be the real one, and another order would have others.", "The values leave out spin–orbit coupling.", "The remaining notes are on the crystal's structure and ground state.", "Nearly all the compounds of Am from which the hull is built are copies of like elements' compounds, so a missing competing phase is likelier than usual.", "A partly filled 5f shell has several states in r²SCAN, and a calculation can end in one that is up to 0.1 eV per atom above the lowest, with another gap and another ranking of the magnetic orders. In our tests against measurement, r²SCAN bound trivalent americium too weakly, by about 0.8 eV for each Am atom, and tetravalent by 0.4. So it can make americium divalent where it really isn't.", "The moments on americium are the spins alone, without the orbital moment, which opposes the spin and is usually as large or larger. The real moments on americium, and their order, may be quite different, or they may vanish.", "r²SCAN puts the filled 5f levels of americium too high and the empty ones too low, so the real gap may be much wider than r²SCAN's, as it was by 1.5 to 2 eV in our tests of three dioxides.", "r²SCAN can choose the wrong magnetic order, or give one to a crystal that really has none."], "caution": "The crystal's structure or ground state is in some doubt; see the notes after the results.", "values": {"is_altermagnet": false, "largest_spin_moment_within_a_sphere_μB": 4.68}, "structure": {"cell": {"a": 3.945, "c": 38.091}, "sites": [["Th", "3a", 0, 0, 0], ["Th", "6c", 0, 0, 0.2479], ["Am", "3b", 0, 0, 0.5], ["O", "6c", 0, 0, 0.0641], ["O", "6c", 0, 0, 0.1857], ["O", "6c", 0, 0, 0.312], ["O", "6c", 0, 0, 0.4402]], "relaxed_in": "r²SCAN", "starting_structure": "a guess, made by putting other elements into another crystal's structure, with its cell estimated from like compounds, by learned potentials and a fit to DFT's volumes"}, "ground_state": {"method": "r²SCAN", "program": "dft", "energy_above_hull_meV_per_atom": 21, "magnetic_order": "antiferromagnetic"}, "notes_on_the_results": {"notes": ["In the calculated order, spins are opposed in 2/3 of the Am–Am pairs at 3.94 Å. The real crystal's pattern can be another.", "It isn't an altermagnet, since a translation takes one spin's atoms to the other's, which makes the two spins' bands the same at every k-point. None of the orders that were searched is one.", "The remaining notes are on the crystal's structure and ground state.", "Against the structure on which the magnetic orders were first compared, the lowest one's relaxation strains the crystal by up to 1.5% and shifts atoms by up to 0.04 Å."]}}